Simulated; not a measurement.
{"formula": "YCrWO6", "space_group": "P-31c", "property": "electric field gradients and quadrupole couplings", "method": {"name": "r²SCAN+U (U = 1 eV on Cr and 3 eV on W)", "program": "dft", "known_error": "In our tests on 74 crystals, none a known magnet or with a U, 83 quadrupole couplings lay typically 10% from the measured ones, but small ones can be far off, and in four salts with nearly degenerate d orbitals Fe's Mössbauer splittings were mostly 1.6 to 3 times too large."}, "notes": ["The gradients are for atoms at rest. Vzz is the tensor's principal value of largest size. A coupling is the size of eQVzz/h, for the isotope's tabulated quadrupole moment Q (Stone, IAEA, INDC(NDS)-0833, 2021).", "Spin–orbit coupling is left out, which can move the gradients at and beside W. In our tests it moved some heavy elements' by next to nothing, and Bi's in Bi₂Se₃ by over half.", "We haven't compared a gradient at W with measurement, so the known error doesn't cover it.", "The gradients are those of the magnetic state, whose order, uneven filling of the orbitals or slight distortion can give a site a gradient or an asymmetry that the structure's symmetry forbids. Where it makes a site's atoms differ, the largest is given. An NQR line leaves out the hyperfine field of that order, which would split it.", "The remaining notes are on the crystal's structure and ground state.", "In our tests on oxides, the gap in r²SCAN with a U missed measured ones by 0.5 eV on average, and was about as often too wide as too narrow.", "With spin–orbit coupling a gap in r²SCAN+U is usually too narrow, so it needn't be nearer the real one than the gap without.", "r²SCAN+U can choose the wrong magnetic order, or give one to a crystal that really has none."], "caution": "Some of these results are doubtful; see the notes after them.", "structure": {"cell": {"a": 5.1, "c": 9.722}, "sites": [["Y", "2b", 0, 0, 0], ["Cr", "2c", "1/3", "2/3", 0.25], ["W", "2d", "2/3", "1/3", 0.25], ["O", "12i", 0.0096, 0.3655, 0.6404]], "relaxed_in": "r²SCAN+U (U = 1 eV on Cr and 3 eV on W)", "starting_structure": "a calculated one from the Open Quantum Materials Database"}, "values": {"sites": {"Y": {"Vzz_1e21_V_per_m2": -2.24, "asymmetry": 0.0}, "Cr": {"Vzz_1e21_V_per_m2": -0.144, "asymmetry": 0.0, "isotope": "53Cr", "quadrupole_coupling_size_MHz": 0.523, "highest_NQR_line_MHz": 0.261}, "W": {"Vzz_1e21_V_per_m2": 8.65, "asymmetry": 0.0}, "O": {"Vzz_1e21_V_per_m2": -2.51, "asymmetry": 0.8, "Vzz_axis": "at 72° to its shortest bond (to W)", "isotope": "17O", "quadrupole_coupling_size_MHz": 1.55, "highest_NQR_line_MHz": 0.425}}}, "ground_state": {"method": "r²SCAN+U", "program": "dft", "energy_above_hull_meV_per_atom": 36, "magnetic_order": "ferromagnetic", "kind_of_order_is_decided_in_this_method": false}, "notes_on_the_results": {"notes": ["By Löwdin's projections, O's p orbital along the axis of Vzz holds 1.70 electrons, and the two across it 1.64 each on average. These counts move charge from anions to cations, so they compare only between sites with like neighbours, and to about 0.03 electron. In our tests an imbalance of under 0.2 electron followed the gradient poorly.", "Where the asymmetry is near 1, Vzz's sign and axis say little.", "The remaining notes are on the crystal's structure and ground state.", "The crystal lies 36 meV per atom above another structure of this formula, one from OQMD in space group Pna2_1.", "The magnetic order is undecided, since the lowest states are too close to rank with confidence.", "The gap depends on the order: in r²SCAN+U and on the same k-points, another state, with opposed spins and no net moment, has a gap that is 0.13 eV wider."]}, "run_times": {"this_property": ["r²SCAN+U single point with electric field gradients (18 atoms, 256 k-points, spin-polarised): 19 s on 16 vCPUs (AMD EPYC).", "r²SCAN+U single point (18 atoms, 256 k-points, spin-polarised): 19 s on 16 vCPUs (AMD EPYC).", "Together these used 10 vCPU-minutes."]}}